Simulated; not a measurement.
{"formula": "NiCu5Ga2", "space_group": "Pbam", "property": "optical response and colour of a metal", "method": {"name": "r²SCAN", "program": "dft", "known_error": "In our tests on 21 metals, its reflectance near 633 nm missed the measured one by 4 percentage points in the median, but by 19 to 28 in copper, TiN and AuAl₂, and in an earlier test by 38 in VN."}, "notes": ["The spectrum is that of independent particles, without local fields or spin–orbit coupling. The free electrons' damping isn't calculated, but taken as 0.1 eV. The transitions between bands are smeared by 0.1 eV, and their lifetimes, which would smooth peaks and dips, are left out.", "A reflectance is a flat surface's at normal incidence, and the colour is that of its mirror reflection in daylight. They and ε are means over polarisations. The film is free-standing and has that mean ε, and the sunlight is AM1.5G. The sphere is far smaller than the wavelength, and a value for a range is a mean over photon energy.", "r²SCAN puts the filled d bands of Cu too high, so any transitions from them begin too low, in a true metal by some tenths of an eV.", "The lowest plasmon is taken as the first energy at which ε₁ rises through zero with an ε₂ under 2, or under 5 if that zero is sharp. The strongest peak of energy loss can lie far higher. Over 8 eV ε₁ often grazes zero, so the plasmon can be many eV wide, and another zero could have counted. Its energy hasn't been tested against measurement."], "structure": {"cell": {"a": 5.153, "b": 10.323, "c": 3.589}, "sites": [["Ni", "2a", 0, 0, 0], ["Cu", "2c", 0, 0.5, 0], ["Cu", "4g", 0.0135, 0.2516, 0], ["Cu", "4h", 0.2408, 0.6276, 0.5], ["Ga", "4h", 0.2327, 0.8801, 0.5]], "relaxed_in": "r²SCAN", "starting_structure": "a calculated one from the Alexandria database"}, "values": {"unscreened_plasma_energy_of_free_electrons_eV": 6.51, "least_unscreened_plasma_energy_over_polarisations_eV": 6.28, "polarisation_of_plasmon_and_onset": "none, as they are those of the mean ε", "lowest_plasmon_eV": 16.27, "interband_onset_eV": null, "reflectance_percent": {"450 nm": 59, "550 nm": 62, "633 nm": 61, "650 nm": 63}, "permittivity_at_633_nm": {"ε1": -7.5, "ε2": 15}, "interband_ε2": {"0.5 eV": 96, "0.75 eV": 38, "1 eV": 18, "1.25 eV": 12, "1.5 eV": 11, "2 eV": 15, "3 eV": 8.1, "5 eV": 7.7}, "plasmonic_quality_−ε1/ε2_at_633_nm": 0.51, "colour_CIELAB": {"L*": 83, "a*": -2, "b*": 2, "C*": 3}, "sunlight_absorbed_by_an_opaque_piece_percent": 27, "daylight_through_a_10_nm_film_percent": 27, "width_of_hyperbolic_range_eV": 0.0, "absorption_of_a_small_sphere_in_water_um2_per_um3": {"400 to 700 nm": 21, "700 to 1350 nm": 3.9}, "mean_interband_ε2_from_800_to_2500_nm": 29}, "ground_state": {"method": "r²SCAN", "program": "dft", "energy_above_hull_meV_per_atom": 28, "magnetic_order": "none"}, "notes_on_the_results": {"notes": ["The free electrons' plasma energy is 6.51 eV (6.3 along a, 6.6 along b and 6.7 along c). With the transitions between bands, the lowest plasmon lies at 16.27 eV, where the mean ε₁ rises through zero and ε₂, with the free electrons' part, is 1.1.", "Up to 8 eV, the mean ε₂ of the transitions between bands has a local peak of 16 at 2.2 eV. It is already over 1 at 0.3 eV, the lowest energy that is looked at, so no onset is given. A clear window, in which it stays under 1 just above the plasmon, is looked for only where the plasmon lies under 5 eV.", "At 633 nm, depending on the polarisation, it reflects 61% along a, 58% along b and 64% along c, a contrast of 6 points.", "The absorption of a small sphere of it in water has no strong, clear peak between 0.5 and 5 eV, but rises to 64 μm² per μm³ by 5 eV. The sphere's plasmon needs ε₁ near −3.5 and a small ε₂.", "From 4.35 eV to 4.64 eV, ε₁ is negative for one polarisation and positive for another. But to count as hyperbolic it has to be larger in size than ε₂ in both, and no such range is 0.05 eV wide. Within that stretch it comes nearest at 4.44 eV, where ε is 0.21 + 7.8i along a, −0.26 + 7.8i along b and −0.45 + 8.7i along c."]}, "run_times": {"this_property": ["r²SCAN single point with independent-particle optics (16 atoms, 288 k-points, 144-point k-mesh for the optics, 214 bands, k·p interpolation between the k-points): 5.9 min on 4 vCPUs (Intel Xeon)."]}}